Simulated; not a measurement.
{"formula": "Zr3AuS", "space_group": "Cmcm", "property": "plasma frequency and Fermi velocity", "method": {"name": "r²SCAN", "program": "The DFT code and BoltzTraP2 26.3.1", "known_error": "In our tests on 28 metals, its plasma frequencies missed the measured ones by 13% in the median and were mostly too high, most of all in the magnets Fe and FeSn, at 1.7 and 2.6 times the measured."}, "notes": ["BoltzTraP2 interpolated the bands from 1205 irreducible k-points. The sums over the Fermi surface are at 300 K, without spin–orbit coupling. The plasma frequency is Drude's, unscreened. All electrons are taken to have one mean free path λ, which isn't calculated. Correlations that make electrons heavier are left out."], "structure": {"cell": {"a": 3.694, "b": 11.449, "c": 9.533}, "sites": [["Zr", "4c", 0, 0.0609, 0.25], ["Zr", "8f", 0, 0.3589, 0.0601], ["Au", "4c", 0, 0.7494, 0.25], ["S", "4a", 0, 0, 0]], "relaxed_in": "r²SCAN", "starting_structure": "a calculated one from the Open Quantum Materials Database"}, "values": {"plasma_frequency_eV": 2.83, "rms_fermi_velocity_1e5_m_per_s": 2.67, "resistivity_times_mean_free_path_1e-16_ohm_m2": 18.2, "lowest_plasma_frequency_eV": 1.92, "highest_plasma_frequency_eV": 3.75, "resistivity_times_mean_free_path_along_best_axis_1e-16_ohm_m2": 11.5, "resistivity_times_mean_free_path_along_worst_axis_1e-16_ohm_m2": 32.5}, "ground_state": {"method": "r²SCAN", "program": "dft", "energy_above_hull_meV_per_atom": 0, "magnetic_order": "none"}, "notes_on_the_results": {"notes": ["The plasma frequency is 3.75 eV along a, 2.49 along b and 1.92 along c, with a root mean square of 2.83. On their own k-mesh, these sums have 0.86 states per eV and atom at the Fermi level.", "The resistivity times λ is 11.5 × 10⁻¹⁶ Ω m² along a, 21.0 along b and 32.5 along c, with a harmonic mean of 18.2."]}, "run_times": {"this_property": ["r²SCAN single point with band energies, 7 runs (10 atoms, 216 k-points): from 10 s (bands at 88 k-points) to 32 s (bands at 1,205 k-points) on 16 vCPUs (AMD EPYC), summing to 2.3 min.", "BoltzTraP2, band interpolation and Boltzmann transport, 4 runs (10 atoms, 8 bands): from 3 s (88 irreducible k-points) to 7 s (1,205 irreducible k-points) on 4 vCPUs (AMD EPYC), summing to 18 s.", "Together these used 38 vCPU-minutes."]}}